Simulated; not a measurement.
{"formula": "La2FeNiSi4", "space_group": "Amm2", "property": "Bader charges", "method": {"name": "r²SCAN, with Bader's analysis of the density", "program": "our DFT code", "known_error": "In our tests on over 100 crystals, our DFT code's and VASP's mean charges of an element differed by 0.01 e in the median, and by about 0.3 e at most, in perchlorates, where our DFT code's match a calculation with all the electrons."}, "notes": ["Sites are numbered by element in the order of the structure's list, and are given only where an element's atoms differ by 0.05 e or more.", "A Bader charge is not an oxidation state: in a salt it's usually smaller, and in an alloy it also counts how the atoms share the space.", "Our own script averages the atoms' charges, and gives any maximum of the density on a bond between two like atoms of a non-metal or metalloid to those atoms.", "Electrons between the atoms, as in an electride, count as an atom's unless the density has a maximum there.", "The remaining notes are on the crystal's structure and ground state.", "r²SCAN puts the magnetic metals Cr, Fe and Co too low in energy beside many of their compounds, so one that has been made can seem unstable, most of all where that element is among its competing phases.", "r²SCAN can give a metal moments that are too large, or that the real one lacks, and can choose the wrong order."], "structure": {"cell": {"a": 4.085, "b": 4.226, "c": 16.977}, "sites": [["La", "2a", 0, 0, 0], ["La", "2b", 0.5, 0, 0.2125], ["Fe", "2a", 0, 0, 0.3558], ["Ni", "2b", 0.5, 0, 0.8564], ["Si", "2a", 0, 0, 0.6434], ["Si", "2a", 0, 0, 0.7926], ["Si", "2b", 0.5, 0, 0.4198], ["Si", "2b", 0.5, 0, 0.5679]], "relaxed_in": "r²SCAN", "starting_structure": "a calculated one from the Open Quantum Materials Database"}, "values": {"mean_charges_e": {"La": 1.45, "Fe": -0.17, "Ni": -0.53, "Si": -0.55}, "charges_of_unlike_sites_e": {"Si1": -0.8, "Si2": -0.32, "Si3": -0.31, "Si4": -0.78}, "mean_basin_volumes_Å3": {"La": 21.0, "Fe": 13.9, "Ni": 14.4, "Si": 19.0}}, "ground_state": {"method": "r²SCAN", "program": "our DFT code", "energy_above_hull_meV_per_atom": 38, "magnetic_order": "antiferromagnetic"}, "run_times": {"this_property": ["Our DFT code, r²SCAN single point with Bader charges (16 atoms, 288 k-points, spin-polarised): 97 s on 16 vCPUs (AMD EPYC)."]}}